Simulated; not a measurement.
{"material": "amorphous SiO₂/largely crystalline HfO₂ with an oxide layer of Al, at 10.9×10¹⁴ cations/cm²", "family": "thinner and thicker dipole layers between amorphous silica and largely crystalline hafnia", "design": {"dopant": "Al", "codopant": null, "share": 50, "cations": 12}, "added_cations_1e14_per_cm2": {"Al": 10.88}, "method": "Learned potentials made this structure. NEP89 quenched the two films, and PET-MAD relaxed them, and then, with every mass set to 25 u, melted the middle of the stack at 5000 K, held it at 3200 K for 4.5 ps, cooled it to 1400 K in 9 ps and then to 100 K, and relaxed it. r²SCAN at 500 eV (PAW, Γ point, dipole correction) then relaxed it for up to 12 steps, towards 0.12 eV/Å. Atoms tagged 0 stayed where the potentials put them, and those tagged 2 moved as one body. The undoped stacks' and crystalline oxides' values were calculated beforehand in the DFT code, with the same PAW files. A threshold shift is the vacuum step of a blank, which is the same stack with a layer of HfO₂, less this stack's. The blank's layer has as many cations as this one. What HSE06 adds to the blank is taken from a blank with eight. No cell was tested for whether bonds still join the silica to the hafnia.", "check_against_measurements": "At this dose the method failed its check. With La, Al and Y, mean shifts from the blank were 0.37 V off, where predicting no shift gives 0.29, though the three came out in the measured order. From the stack with no layer, which wasn't the check's zero, they were 0.20 V off. The measured values were interpolated or scaled from other doses, and the other elements and quantities are unchecked at this one. Measured with Al alone, in other stacks: +40 mV for each 10¹⁴/cm² (Suarez-Segovia et al., IEEE Electron Device Letters), and +0.12 V for 0.56 nm of its oxide (Zheng et al., IEEE Transactions on Electron Devices, 2022).", "limits": "There is no silicon channel, gate metal or fixed charge, and the layer was put at the interface by hand. The potentials have no explicit long-range electrostatics. PET-MAD's energies favour large dipoles more than r²SCAN's do, so it probably exaggerates differences between layers. The slab's free faces can set its gap. The melt's height is fixed by an assumed volume for each oxide, which the added thickness mostly repeats.", "note": "This is one small glass. Its step scatters from glass to glass by 0.6 to 1.2 V, depending on the layer, so only the mean of many is a prediction. A state's shares are as the DFT code divides it among the atoms, and another division would give other shares.", "zero_of_the_shifts": "The blank only adds HfO₂ to HfO₂, which should shift nothing, yet its vacuum step lies 0.41 ± 0.05 V from that of the stack with no layer, for an unknown cause. So the zero of these shifts is unsure by about that much, and those from the blank were mostly more negative than the measured ones.", "threshold_shift_of_all_cells_V": {"mean": 0.295, "standard_error": 0.088, "cells": 125, "mean_from_the_stack_with_no_layer": 0.718}, "r2SCAN": {"vacuum_step_hafnia_less_silica_eV": -0.819, "slab_gap_eV": 4.393, "highest_filled_state_shares": {"O": 0.95, "Si": 0.0, "Hf": 0.05, "Al": 0.0}, "lowest_empty_state_shares": {"O": 0.53, "Si": 0.02, "Hf": 0.37, "Al": 0.09}, "threshold_shift_V": -0.985, "largest_force_left_eV_per_angstrom": 0.104, "dopants": {"Al": {"effective_coordination_number": 4.2, "oxygen_bond_angstrom": 1.792, "share_of_its_oxygens_on_Si": 0.18, "share_of_its_oxygens_on_Hf": 0.73}}, "Si_O_Si_bridges": 45, "oxygens_on_one_Si": 6, "O_O_bonds": 0}, "structure_from_the_learned_potentials": {"cell_angstrom": [10.5, 10.5, 29.0], "elements": "O O Si O O O O O O Si Si O Si Si Si O O O Si O O O Si O O O Si Si O O Si O O O Si O Si O O Si O O O O O Si O Si O Si Si O O Si Si Si O O O O O Si O O O O Si Si O O O O Hf Hf O Hf O O Hf O Hf O O Hf Hf O Hf O Hf O O O O O O Hf O O O O O Hf O Hf O O Hf Hf O O Hf O O O O O O O O O Hf O O O O Hf O O Hf Hf Hf O O Hf O Hf Hf O O O O O Hf O Al O O O Al O Al Al O Al O O O O O Al O Al Al Al O O Al O Al O O O Al O", "tags": "100001000111110101000100000111101001000111011101100111001001000100101010111212121111222121222211111122111121212122212122121122121111222222221122111111111111111111111111111111", "positions_angstrom": [[5.038, 4.17, 9.957], [2.27, 1.735, 8.225], [4.449, 5.534, 6.028], [8.019, 7.15, 5.035], [8.524, 3.012, 6.26], [0.681, 4.472, 10.249], [5.318, 6.712, 5.287], [0.569, 9.319, 8.475], [6.514, 10.289, 7.525], [2.735, 0.729, 9.411], [0.814, 7.623, 12.105], [5.827, 8.751, 9.565], [9.229, 1.855, 12.48], [1.358, 0.271, 12.013], [6.81, 8.898, 8.343], [2.161, 5.0, 17.758], [5.598, 1.404, 5.662], [8.336, 9.034, 8.965], [6.651, 0.181, 5.927], [6.735, 7.722, 7.233], [9.37, 0.597, 7.679], [2.795, 0.622, 12.678], [8.494, 4.187, 7.372], [1.124, 5.967, 8.151], [9.398, 8.479, 6.726], [2.342, 7.92, 7.004], [1.857, 1.486, 6.637], [9.688, 3.868, 10.069], [3.997, 1.084, 10.336], [2.292, 7.03, 12.592], [7.439, 5.459, 11.659], [7.057, 4.287, 8.072], [4.308, 5.33, 12.257], [2.818, 5.676, 5.934], [5.484, 4.293, 8.417], [8.852, 2.796, 13.76], [4.62, 2.615, 6.16], [8.17, 0.663, 5.49], [8.886, 5.684, 6.956], [5.909, 7.863, 10.89], [0.868, 9.251, 12.191], [6.57, 6.409, 10.622], [1.88, 10.378, 6.406], [4.363, 7.788, 11.316], [9.499, 2.568, 11.04], [1.275, 5.892, 9.753], [4.791, 5.529, 7.623], [3.452, 6.508, 11.584], [6.75, 8.534, 12.082], [1.972, 9.331, 7.639], [1.638, 6.504, 6.684], [8.698, 4.996, 10.726], [0.306, 1.251, 12.931], [5.043, 4.05, 11.571], [9.27, 1.555, 6.356], [6.573, 7.714, 5.613], [0.568, 7.127, 10.571], [0.367, 1.914, 6.078], [4.869, 4.063, 5.428], [4.273, 2.8, 12.213], [4.868, 2.918, 7.762], [9.285, 6.987, 6.074], [3.149, 9.836, 8.631], [6.612, 4.064, 11.983], [9.59, 3.572, 8.4], [6.321, 9.27, 5.14], [4.168, 1.207, 11.958], [9.541, 9.507, 7.982], [1.451, 0.649, 10.45], [3.066, 2.214, 5.84], [2.826, 5.965, 10.195], [0.346, 6.641, 5.682], [5.191, 9.601, 19.817], [8.662, 9.53, 19.777], [4.679, 7.76, 19.252], [3.205, 0.771, 22.428], [6.793, 5.755, 20.307], [8.454, 9.862, 21.949], [1.367, 4.785, 19.662], [6.703, 7.458, 23.962], [0.527, 9.08, 16.653], [10.212, 5.771, 20.365], [6.231, 2.73, 18.221], [0.827, 1.554, 15.12], [10.204, 6.018, 22.439], [3.2, 4.644, 23.913], [8.458, 3.354, 23.535], [0.497, 5.206, 15.552], [4.956, 8.605, 23.533], [7.295, 9.33, 16.841], [1.456, 7.134, 22.147], [4.953, 1.889, 22.142], [4.955, 7.137, 22.144], [3.202, 9.895, 23.896], [6.955, 7.012, 15.66], [3.418, 6.678, 18.026], [10.181, 8.468, 20.392], [10.324, 2.536, 16.62], [3.876, 8.356, 16.62], [5.137, 10.366, 17.981], [10.203, 7.457, 23.962], [3.205, 6.018, 22.439], [2.913, 5.998, 19.995], [1.236, 9.514, 19.839], [7.803, 6.339, 18.0], [10.208, 0.565, 20.262], [6.704, 6.021, 22.436], [5.524, 9.328, 15.85], [10.208, 2.204, 23.956], [5.342, 5.878, 17.712], [8.455, 8.608, 23.534], [8.488, 0.793, 18.249], [8.46, 4.613, 21.956], [1.459, 1.888, 22.137], [1.45, 9.86, 21.949], [6.75, 0.557, 20.267], [6.707, 9.9, 23.905], [3.326, 5.886, 15.733], [4.96, 9.861, 21.95], [10.209, 4.646, 23.913], [8.541, 4.93, 19.755], [3.205, 2.201, 23.962], [1.055, 0.28, 18.164], [1.786, 8.271, 18.213], [4.95, 4.61, 21.956], [4.954, 3.354, 23.537], [6.985, 8.441, 19.633], [6.705, 4.647, 23.907], [10.336, 2.032, 18.732], [3.17, 0.302, 17.517], [5.31, 2.299, 16.581], [2.071, 3.054, 15.203], [8.453, 7.137, 22.145], [10.206, 0.769, 22.429], [6.704, 2.207, 23.958], [1.455, 8.604, 23.533], [6.704, 0.772, 22.43], [3.207, 7.454, 23.965], [10.204, 9.898, 23.904], [8.456, 1.888, 22.142], [9.668, 7.636, 15.873], [3.216, 10.321, 19.8], [1.457, 3.353, 23.535], [1.455, 4.609, 21.954], [8.267, 0.296, 16.528], [4.86, 7.939, 14.284], [1.578, 7.893, 15.19], [7.275, 1.604, 15.808], [9.909, 4.292, 16.603], [4.63, 0.566, 15.668], [2.172, 4.618, 15.995], [6.26, 6.833, 19.036], [1.92, 0.079, 15.826], [0.218, 6.791, 14.794], [8.272, 4.468, 16.066], [5.444, 0.489, 12.513], [5.991, 3.919, 15.526], [6.978, 9.364, 14.346], [1.348, 2.827, 19.611], [7.638, 3.171, 15.018], [9.438, 8.821, 17.97], [7.306, 1.81, 19.157], [3.338, 7.496, 15.086], [6.672, 5.447, 16.504], [10.293, 6.983, 13.138], [8.583, 2.915, 19.669], [8.243, 7.776, 16.894], [7.487, 6.214, 13.075], [6.671, 7.579, 13.89], [10.068, 4.413, 18.326], [3.513, 2.166, 17.476], [9.831, 0.075, 15.741], [6.911, 10.158, 12.781], [8.28, 0.602, 12.34]]}, "structure_after_r2SCAN": {"cell_angstrom": [10.5, 10.5, 29.0], "elements": "O O Si O O O O O O Si Si O Si Si Si O O O Si O O O Si O O O Si Si O O Si O O O Si O Si O O Si O O O O O Si O Si O Si Si O O Si Si Si O O O O O Si O O O O Si Si O O O O Hf Hf O Hf O O Hf O Hf O O Hf Hf O Hf O Hf O O O O O O Hf O O O O O Hf O Hf O O Hf Hf O O Hf O O O O O O O O O Hf O O O O Hf O O Hf Hf Hf O O Hf O Hf Hf O O O O O Hf O Al O O O Al O Al Al O Al O O O O O Al O Al Al Al O O Al O Al O O O Al O", "tags": "100001000111110101000100000111101001000111011101100111001001000100101010111212121111222121222211111122111121212122212122121122121111222222221122111111111111111111111111111111", "positions_angstrom": [[5.072, 4.131, 9.954], [2.27, 1.735, 8.225], [4.449, 5.534, 6.028], [8.019, 7.15, 5.035], [8.524, 3.012, 6.26], [0.837, 4.442, 10.202], [5.318, 6.712, 5.287], [0.569, 9.319, 8.475], [6.514, 10.289, 7.525], [2.814, 0.746, 9.385], [0.946, 7.593, 12.06], [5.826, 8.696, 9.555], [9.526, 1.835, 12.409], [1.571, 0.216, 11.986], [6.81, 8.898, 8.343], [2.724, 4.979, 17.644], [5.598, 1.404, 5.662], [8.333, 9.039, 8.964], [6.651, 0.181, 5.927], [6.735, 7.722, 7.233], [9.37, 0.597, 7.679], [3.044, 0.5, 12.613], [8.494, 4.187, 7.372], [1.124, 5.967, 8.151], [9.398, 8.479, 6.726], [2.342, 7.92, 7.004], [1.857, 1.486, 6.637], [9.841, 3.839, 10.028], [4.113, 1.106, 10.251], [2.399, 6.946, 12.505], [7.585, 5.411, 11.574], [7.057, 4.287, 8.072], [4.362, 5.218, 12.222], [2.818, 5.676, 5.934], [5.484, 4.293, 8.417], [9.152, 2.851, 13.606], [4.62, 2.615, 6.16], [8.17, 0.663, 5.49], [8.886, 5.684, 6.956], [6.062, 7.807, 10.87], [1.051, 9.214, 12.154], [6.691, 6.348, 10.547], [1.88, 10.378, 6.406], [4.556, 7.694, 11.408], [9.75, 2.517, 10.955], [1.382, 5.888, 9.731], [4.791, 5.529, 7.623], [3.583, 6.44, 11.538], [7.039, 8.485, 11.943], [1.972, 9.331, 7.639], [1.638, 6.504, 6.684], [8.851, 4.955, 10.672], [0.595, 1.246, 12.897], [5.168, 3.978, 11.56], [9.27, 1.555, 6.356], [6.573, 7.714, 5.613], [0.644, 7.103, 10.54], [0.367, 1.914, 6.078], [4.869, 4.063, 5.428], [4.492, 2.688, 12.219], [4.868, 2.918, 7.762], [9.285, 6.987, 6.074], [3.149, 9.836, 8.631], [6.745, 4.037, 11.905], [9.59, 3.572, 8.4], [6.321, 9.27, 5.14], [4.392, 1.117, 11.862], [9.541, 9.507, 7.982], [1.573, 0.643, 10.446], [3.066, 2.214, 5.84], [2.949, 6.008, 10.11], [0.346, 6.641, 5.682], [5.764, 9.625, 19.675], [9.21, 9.56, 19.656], [5.228, 7.789, 19.124], [3.789, 0.79, 22.282], [7.363, 5.78, 20.178], [9.039, 9.882, 21.803], [1.927, 4.778, 19.539], [7.288, 7.477, 23.816], [1.038, 9.072, 16.557], [10.784, 5.788, 20.218], [6.733, 2.741, 18.15], [1.381, 1.54, 15.013], [10.788, 6.038, 22.293], [3.785, 4.664, 23.767], [9.042, 3.373, 23.39], [1.039, 5.184, 15.419], [5.54, 8.625, 23.387], [7.853, 9.351, 16.678], [2.04, 7.154, 22.001], [5.537, 1.908, 21.996], [5.539, 7.156, 21.998], [3.787, 9.914, 23.75], [7.463, 7.033, 15.55], [3.952, 6.684, 17.926], [10.734, 8.493, 20.27], [10.854, 2.537, 16.474], [4.359, 8.444, 16.543], [5.724, 10.406, 17.834], [10.787, 7.476, 23.816], [3.789, 6.037, 22.293], [3.476, 6.007, 19.869], [1.782, 9.522, 19.723], [8.334, 6.349, 17.873], [10.767, 0.582, 20.125], [7.288, 6.04, 22.29], [6.048, 9.359, 15.753], [10.793, 2.223, 23.81], [5.879, 5.899, 17.603], [9.039, 8.628, 23.388], [9.033, 0.82, 18.122], [9.044, 4.632, 21.81], [2.043, 1.908, 21.991], [2.034, 9.879, 21.803], [7.335, 0.566, 20.126], [7.291, 9.92, 23.759], [3.829, 5.941, 15.66], [5.544, 9.88, 21.804], [10.794, 4.666, 23.767], [9.107, 4.956, 19.612], [3.789, 2.22, 23.816], [1.586, 0.276, 18.034], [2.306, 8.265, 18.093], [5.534, 4.63, 21.811], [5.538, 3.373, 23.391], [7.536, 8.458, 19.477], [7.289, 4.666, 23.761], [10.888, 2.041, 18.592], [3.701, 0.241, 17.4], [5.811, 2.284, 16.521], [2.625, 3.042, 15.11], [9.037, 7.156, 21.999], [10.791, 0.788, 22.283], [7.289, 2.226, 23.812], [2.039, 8.623, 23.388], [7.289, 0.791, 22.284], [3.791, 7.474, 23.819], [10.788, 9.918, 23.758], [9.04, 1.907, 21.996], [10.21, 7.588, 15.844], [3.783, 10.299, 19.629], [2.042, 3.372, 23.389], [2.039, 4.628, 21.808], [8.809, 0.323, 16.414], [5.31, 7.96, 14.217], [2.06, 7.906, 15.055], [7.787, 1.616, 15.733], [10.435, 4.291, 16.469], [5.158, 0.58, 15.526], [2.716, 4.622, 15.881], [6.798, 6.848, 18.918], [2.454, 0.063, 15.71], [0.706, 6.773, 14.71], [8.789, 4.479, 15.957], [5.71, 0.37, 12.27], [6.475, 3.934, 15.468], [7.413, 9.364, 14.184], [1.885, 2.827, 19.488], [8.085, 3.193, 14.954], [9.956, 8.85, 17.865], [7.864, 1.84, 19.03], [3.816, 7.556, 15.044], [7.195, 5.464, 16.4], [10.478, 6.991, 13.159], [9.138, 2.942, 19.522], [8.762, 7.792, 16.793], [7.725, 6.162, 12.974], [7.074, 7.57, 13.805], [10.631, 4.424, 18.182], [4.017, 2.117, 17.379], [10.366, 0.078, 15.63], [7.21, 10.118, 12.619], [8.58, 0.584, 12.245]]}, "run_times": ["melt and quench of 2 cells with the learned potential PET-MAD, 64 runs (174 atoms): 3,056 to 6,190 s each on 4 vCPUs (AMD EPYC).", "r²SCAN relaxation, 128 runs (174 atoms): 103 to 1,002 s each on 16 vCPUs (AMD EPYC, Intel Xeon).", "HSE06 single point, 4 runs (174 atoms): 357 to 930 s each on 16 vCPUs (AMD EPYC, Intel Xeon)."]}